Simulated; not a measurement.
{"property": "hyperfine couplings of a paramagnetic defect, as ESR and ENDOR would see them", "host": "wurtzite GaN", "formula": "GaN", "defect": "Ca on a site of Ga next to an interstitial Li", "symbol": "Ca_Ga–Li_i", "charge": 1, "spin_S": "1/2", "method": "Every coupling is calculated by DFT, and not measured, in the plane-wave PAW program VASP 6.6.1 (a patched build), with the tensors as in Szász, Hornos, Marsman and Gali (Phys. Rev. B 88, 075202). Each is under its method's name: the screened hybrid HSE06; DD-PBE0, an unscreened hybrid with a share of 1/ε∞ = 0.184 of exact exchange (with ε∞ from r²SCAN in our DFT code); the meta-GGA r²SCAN; or the GGA PBEsol. With less exact exchange a trapped carrier tends to spread further. The cell has 156 sites, on r²SCAN's lattice from our DFT code, with the Γ point alone, a cutoff of 435 eV and the PAW files Ca_sv_GW, Ga_d_GW, Li_sv_GW and N. The starting structure and the spin came from an earlier search over sites, shapes and spins, in r²SCAN and HSE06 in our DFT code. HSE06 relaxed it at that spin, aiming at forces under 0.05 eV/Å. Each method was then made self-consistent at that one structure and spin, from HSE06's orbitals. To show the one k-point's error, which is probably smaller in the hybrids, PBEsol was also run on a 2×2×2 Monkhorst–Pack mesh. The contact term includes VASP's perturbative term for the core's polarisation at N, which VASP finds with a GGA's potential in every method. It leaves out the frozen core's polarisation at Ca and Ga. The calculation is scalar-relativistic, with no spin–orbit coupling, and so has no g shift and no orbital term. It has no vibrations either. Nuclear spins, moments and abundances are from EasySpin's table, after Stone (IAEA INDC(NDS)-0658 and 0650).", "lab_check": "For nuclei other than transition-metal guests' own, the method passed its check against 73 measured couplings of 45 centres: HSE06's median error in a coupling's size was 7%, with 65 within 30%. DD-PBE0's was 7%, r²SCAN's 10% and PBEsol's 19%. HSE06's median error in 16 measured quadrupole couplings' sizes was 8%, and 58 of 71 centres had the point group of their source's model. Signs weren't checked, and many of the measured values were read from abstracts or from others' tables. Another 8 measured centres have no finished calculation.", "known_error": "In tests in HSE06 on a few centres, the largest coupling of the atom with the most spin changed by up to 7% in a cell twice as large (5 centres, in SiC, AlN, Si₃N₄ and HfO₂), by up to 3% with a higher cutoff and finer grids (9 centres), and by under 1% when relaxed further (10). In the first two of those tests, weaker couplings changed by up to 11% and 6%. All of those were at the Γ point. For five more centres in smaller cells of InGaZnO₄, In₂O₃ and ZnO, three of them at a mean-value point, the higher cutoff and finer grids changed none by over 4%. In narrower gaps the spin reaches further, and the errors are larger: for Se⁺ in Si, in PBEsol, 512 sites on a mesh changed the nearest Si's coupling by about 20%, and a weaker one by over a factor of two. Each PAW file was tested on a few small radicals or free ions, against all-electron X2C in PySCF in the same functional, with the coupling's operator by our own code. Each isotope below has VASP's error in a for the worst test with s-like spin, and for the worst with pure p or d spin, whose a comes from polarisation alone, where there was such a test. Those errors are percentages of the all-electron HSE06 value, and a positive one lies on the side away from zero. With p or d spin, much of r²SCAN's and PBEsol's difference from HSE06 in a is this error in the core's treatment, so b and the atoms' spins compare the functionals more fairly. The field gradients weren't tested in that way. Quadrupole couplings of B, Zn, Ga, Ge and In may be somewhat off. Searching 61 defects again, with three times the random moves, found a lower state at 7 of their 183 stable charges (4%).", "definitions": "Couplings are for H = S·A·I, with the state's whole spin S, and include the sign of the isotope's magnetic moment. The isotropic part a is the contact term. The axial part b is half of the dipolar principal value of largest size, so an axial tensor has a + 2b along its axis and a − b across it. At g = 2, 28.0 MHz splits a line by 1 mT. Vzz is the electric field gradient's principal value of largest size, and η is |Vxx − Vyy|/|Vzz|. In the methods other than HSE06, b and Vzz are from the principal values whose axes lie nearest to HSE06's. An atom's spin is the net spin, in electrons, of all the space that is nearer to it than to any other atom, so a vacancy's is shared among its neighbours. The parts by angular momentum are those within its PAW sphere, which misses much of a diffuse orbital and can take in some of a neighbour's. Places are in Å from the defect's middle. They and the axes are in the Cartesian frame of the primitive cell below. A small v is a vacancy.", "notes": ["The quadrupole coupling of Li may be somewhat too large. "], "structure_in_HSE06": {"in_words": "One Ca lies 0.37 Å from a 4-fold site of Ga, with 5 N at 2.17 to 2.88 Å and 1 Li at 2.47 Å. One Li lies between the sites, with 3 N at 1.95 to 2.01 Å, 5 Ga at 2.34 to 2.47 Å and 1 Ca at 2.47 Å. Those two atoms are 2.47 Å apart.", "atoms_as_element_x_y_z_spin": ["Ca 0.88 -0.51 -0.69 0.05", "Li -0.88 0.51 0.69 0.00", "N 0.61 -0.35 1.61 0.00", "N -0.94 2.35 1.49 0.00", "N -2.51 -0.36 1.49 0.00", "N 2.71 -1.55 -1.24 0.76", "N -1.12 -1.35 -1.10 0.01", "N 0.62 1.65 -1.10 0.01", "Ga -0.96 2.52 -0.51 0.00", "Ga -2.67 -0.42 -0.51 0.00", "Ga -0.94 -1.35 2.22 0.00", "Ga 0.71 1.49 2.22 0.00", "Ga -2.58 1.49 2.19 0.00", "N -2.54 1.47 -1.06 0.00"]}, "spin_on_all_atoms_by_element": {"HSE06": {"Ca": 0.05, "Ga": -0.02, "Li": 0.0, "N": 0.98}, "DD-PBE0": {"Ca": 0.04, "Ga": -0.02, "Li": 0.0, "N": 0.97}, "r²SCAN": {"Ca": 0.04, "Ga": -0.02, "Li": 0.0, "N": 0.98}, "PBEsol": {"Ca": 0.04, "Ga": 0.0, "Li": 0.0, "N": 0.96}, "PBEsol on the mesh": {"Ca": 0.04, "Ga": 0.0, "Li": 0.0, "N": 0.96}}, "isotopes": {"⁴³Ca": {"I": "7/2", "γ/2π_MHz/T": -2.869, "Q_barn": -0.0408, "natural_abundance_percent": 0.135, "tests_on_radicals": {"with s-like spin": {"all_electron_a_in_HSE06_MHz": -299, "VASP's_error_percent": {"HSE06": 2, "r²SCAN": 3, "PBEsol": 3}}, "VASP's_error_in_b_in_HSE06_percent": -3}}, "⁷Li": {"I": "3/2", "γ/2π_MHz/T": 16.548, "Q_barn": -0.04, "natural_abundance_percent": 92.41, "tests_on_radicals": {"with s-like spin": {"all_electron_a_in_HSE06_MHz": 385, "VASP's_error_percent": {"HSE06": -5, "r²SCAN": -7, "PBEsol": -4}}}}, "¹⁴N": {"I": "1", "γ/2π_MHz/T": 3.078, "Q_barn": 0.02044, "natural_abundance_percent": 99.632, "tests_on_radicals": {"with s-like spin": {"all_electron_a_in_HSE06_MHz": 127, "VASP's_error_percent": {"HSE06": 2, "r²SCAN": 13, "PBEsol": 5}}, "with pure p spin": {"all_electron_a_in_HSE06_MHz": 26.2, "VASP's_error_percent": {"HSE06": 6, "r²SCAN": 67, "PBEsol": 22}}, "VASP's_error_in_b_in_HSE06_percent": 3}}, "⁶⁹Ga": {"I": "3/2", "γ/2π_MHz/T": 10.248, "Q_barn": 0.171, "natural_abundance_percent": 60.108, "tests_on_radicals": {"with s-like spin": {"all_electron_a_in_HSE06_MHz": 1783, "VASP's_error_percent": {"HSE06": -1, "r²SCAN": -3, "PBEsol": 0}}, "with pure p spin": {"all_electron_a_in_HSE06_MHz": -310, "VASP's_error_percent": {"HSE06": 22, "r²SCAN": 31, "PBEsol": 5}}, "VASP's_error_in_b_in_HSE06_percent": -2}}}, "about_the_shells": "No symmetry was imposed on the runs. The approximate point group has those of the crystal's operations that keep the nearby atoms within 0.07 Å (0.2 Å in a flexible network, if its bonds match), and the main spins and their couplings within 15%, in HSE06 or on a mesh if one was run. Spins and tensors are averaged over it, since the supercell and its k-point often have less symmetry than the defect. Where they split like nuclei by more than that, the group found is too low. A shell is the nuclei of one element that lie about as far from the defect's middle and whose principal values match within about 5% of the largest, by symmetry or by chance. Its values are their mean, and its place, neighbours and axis are those of one of them. Only the defect's own atoms, those with the most spin and the most strongly coupled are given, and none that lies nearly as close to the defect's image in the next cell. The values are for one frozen structure, whose spin can be gathered on fewer atoms than ESR finds. A real centre that hops or tunnels between like distortions shows their average, and one on another of the host's sites may differ.", "approximate_point_group": "Cs", "shells": [{"nucleus": "⁴³Ca", "count": 1, "role": "the defect's own", "place_Å": "0.88 -0.51 -0.69", "from_the_nearest_atom_with_the_most_spin_Å": 2.17, "neighbours": "5 N at 2.17 to 2.88 Å and 1 Li at 2.47 Å", "spin_on_each_atom": {"HSE06": 0.045, "DD-PBE0": 0.044, "r²SCAN": 0.042, "PBEsol": 0.036, "PBEsol on the mesh": 0.037}, "spin_in_its_sphere_in_HSE06": {"s": 0.006, "p": 0.015, "d": 0.03}, "isotropic_a_MHz": {"HSE06": -20.1, "DD-PBE0": -14.4, "r²SCAN": -11.0, "PBEsol": 0.44, "PBEsol on the mesh": 0.12}, "axial_b_MHz": {"HSE06": -8.8, "DD-PBE0": -8.76, "r²SCAN": -8.46, "PBEsol": -6.91, "PBEsol on the mesh": -7.61}, "principal_values_in_HSE06_MHz": [-37.7, -11.4, -11.3], "axis_of_b_in_HSE06": "0.85 -0.49 -0.21", "quadrupole_coupling_eQVzz/h_MHz": {"HSE06": 1.15, "DD-PBE0": 1.11, "r²SCAN": 0.92, "PBEsol": 0.54, "PBEsol on the mesh": 0.73}, "η_in_HSE06": 0.58}, {"nucleus": "⁷Li", "count": 1, "role": "the defect's own", "place_Å": "-0.88 0.51 0.69", "from_the_nearest_atom_with_the_most_spin_Å": 4.57, "neighbours": "3 N at 1.95 to 2.01 Å, 5 Ga at 2.34 to 2.47 Å and 1 Ca at 2.47 Å", "spin_on_each_atom": {"HSE06": -0.001, "DD-PBE0": -0.001, "r²SCAN": -0.001, "PBEsol": -0.001, "PBEsol on the mesh": -0.001}, "isotropic_a_MHz": {"HSE06": -0.54, "DD-PBE0": -0.53, "PBEsol": -0.28, "PBEsol on the mesh": -0.39}, "axial_b_MHz": {"HSE06": 0.34, "DD-PBE0": 0.32, "r²SCAN": 0.31, "PBEsol": 0.24, "PBEsol on the mesh": 0.26}, "principal_values_in_HSE06_MHz": [-0.88, -0.86, 0.14], "axis_of_b_in_HSE06": "0.75 -0.44 -0.49", "quadrupole_coupling_eQVzz/h_MHz": {"HSE06": -0.17, "DD-PBE0": -0.16, "r²SCAN": -0.17, "PBEsol": -0.16, "PBEsol on the mesh": -0.15}}, {"nucleus": "¹⁴N", "count": 1, "role": "the one with the most spin in HSE06", "place_Å": "2.71 -1.55 -1.24", "neighbours": "3 Ga at 1.96 to 2.00 Å and 1 Ca at 2.17 Å", "spin_on_each_atom": {"HSE06": 0.764, "DD-PBE0": 0.722, "r²SCAN": 0.672, "PBEsol": 0.46, "PBEsol on the mesh": 0.496}, "spin_in_its_sphere_in_HSE06": {"s": 0.021, "p": 0.516}, "isotropic_a_MHz": {"HSE06": 33.3, "DD-PBE0": 30.0, "r²SCAN": 50.3, "PBEsol": 18.1, "PBEsol on the mesh": 19.1}, "core's_part_of_a_in_HSE06_MHz": -36.8, "axial_b_MHz": {"HSE06": 36.4, "DD-PBE0": 34.7, "r²SCAN": 32.7, "PBEsol": 21.6, "PBEsol on the mesh": 23.3}, "principal_values_in_HSE06_MHz": [106, -3.12, -3.07], "axis_of_b_in_HSE06": "0.83 -0.48 -0.29", "quadrupole_coupling_eQVzz/h_MHz": {"HSE06": 3.79, "DD-PBE0": 3.43, "r²SCAN": 2.87, "PBEsol": 0.84, "PBEsol on the mesh": 1.19}, "η_in_HSE06": 0.04}, {"nucleus": "⁶⁹Ga", "count": 2, "place_Å": "4.00 -0.34 -0.41", "from_the_nearest_atom_with_the_most_spin_Å": 1.96, "neighbours": "4 N at 1.92 to 1.96 Å", "spin_on_each_atom": {"HSE06": -0.009, "DD-PBE0": -0.008, "r²SCAN": -0.009, "PBEsol": -0.003, "PBEsol on the mesh": -0.003}, "spin_in_its_sphere_in_HSE06": {"s": -0.005, "p": -0.012, "d": 0.007}, "isotropic_a_MHz": {"HSE06": -90.4, "DD-PBE0": -86.0, "r²SCAN": -85.4, "PBEsol": -58.9, "PBEsol on the mesh": -59.5}, "axial_b_MHz": {"HSE06": -1.41, "DD-PBE0": -1.49, "r²SCAN": -2.13, "PBEsol": -1.77, "PBEsol on the mesh": -1.69}, "principal_values_in_HSE06_MHz": [-93.2, -90.0, -87.9], "axis_of_b_in_HSE06": "0.43 0.67 0.61", "quadrupole_coupling_eQVzz/h_MHz": {"HSE06": 24.4, "DD-PBE0": 23.4, "r²SCAN": 21.4, "PBEsol": 17.3, "PBEsol on the mesh": 18.0}, "η_in_HSE06": 0.46}, {"nucleus": "⁶⁹Ga", "count": 1, "place_Å": "2.34 -1.34 -3.19", "from_the_nearest_atom_with_the_most_spin_Å": 2.0, "neighbours": "4 N at 1.91 to 2.00 Å", "spin_on_each_atom": {"HSE06": -0.005, "DD-PBE0": -0.004, "r²SCAN": -0.006, "PBEsol": -0.001, "PBEsol on the mesh": -0.001}, "spin_in_its_sphere_in_HSE06": {"s": -0.004, "p": -0.011, "d": 0.008}, "isotropic_a_MHz": {"HSE06": -67.8, "DD-PBE0": -65.1, "r²SCAN": -68.2, "PBEsol": -48.2, "PBEsol on the mesh": -51.6}, "axial_b_MHz": {"HSE06": -2.34, "DD-PBE0": -2.26, "r²SCAN": -2.58, "PBEsol": -2.28, "PBEsol on the mesh": -2.35}, "principal_values_in_HSE06_MHz": [-72.5, -67.0, -63.9], "axis_of_b_in_HSE06": "-0.34 0.20 0.92", "quadrupole_coupling_eQVzz/h_MHz": {"HSE06": 29.8, "DD-PBE0": 28.7, "r²SCAN": 26.7, "PBEsol": 21.9, "PBEsol on the mesh": 22.7}, "η_in_HSE06": 0.54}, {"nucleus": "¹⁴N", "count": 2, "place_Å": "3.89 -4.10 -1.09", "from_the_nearest_atom_with_the_most_spin_Å": 2.81, "neighbours": "4 Ga at 1.92 to 1.95 Å", "spin_on_each_atom": {"HSE06": 0.06, "DD-PBE0": 0.066, "r²SCAN": 0.069, "PBEsol": 0.068, "PBEsol on the mesh": 0.068}, "spin_in_its_sphere_in_HSE06": {"s": 0.002, "p": 0.045}, "isotropic_a_MHz": {"HSE06": 4.43, "DD-PBE0": 3.8, "r²SCAN": 5.37, "PBEsol": 2.42, "PBEsol on the mesh": 2.5}, "core's_part_of_a_in_HSE06_MHz": -3.37, "axial_b_MHz": {"HSE06": 3.46, "DD-PBE0": 3.71, "r²SCAN": 3.88, "PBEsol": 3.65, "PBEsol on the mesh": 3.59}, "principal_values_in_HSE06_MHz": [11.3, 0.98, 0.97], "axis_of_b_in_HSE06": "-0.55 0.84 -0.01", "quadrupole_coupling_eQVzz/h_MHz": {"HSE06": 0.25, "DD-PBE0": 0.27, "r²SCAN": 0.28, "PBEsol": 0.32, "PBEsol on the mesh": 0.28}, "η_in_HSE06": 0.47}, {"nucleus": "⁶⁹Ga", "count": 1, "place_Å": "5.46 -3.14 -0.44", "from_the_nearest_atom_with_the_most_spin_Å": 3.27, "neighbours": "4 N at 1.93 to 1.95 Å", "spin_on_each_atom": {"HSE06": -0.003, "DD-PBE0": -0.002, "r²SCAN": -0.003, "PBEsol": -0.001, "PBEsol on the mesh": -0.001}, "spin_in_its_sphere_in_HSE06": {"s": -0.001, "p": -0.001}, "isotropic_a_MHz": {"HSE06": -9.38, "DD-PBE0": -10.3, "r²SCAN": -13.2, "PBEsol": -14.8, "PBEsol on the mesh": -13.3}, "axial_b_MHz": {"HSE06": 0.56, "DD-PBE0": 0.54, "r²SCAN": 0.56, "PBEsol": 0.54, "PBEsol on the mesh": 0.49}, "principal_values_in_HSE06_MHz": [-10.2, -9.65, -8.27], "axis_of_b_in_HSE06": "0.82 -0.48 0.31", "quadrupole_coupling_eQVzz/h_MHz": {"HSE06": -4.35, "DD-PBE0": -4.3, "r²SCAN": -4.01, "PBEsol": -3.25, "PBEsol on the mesh": -3.42}, "η_in_HSE06": 0.81}, {"nucleus": "⁶⁹Ga", "count": 2, "place_Å": "7.07 -0.36 -0.43", "from_the_nearest_atom_with_the_most_spin_Å": 4.6, "neighbours": "4 N at 1.93 to 1.95 Å", "spin_on_each_atom": {"HSE06": 0.004, "DD-PBE0": 0.004, "r²SCAN": 0.004, "PBEsol": 0.004, "PBEsol on the mesh": 0.005}, "spin_in_its_sphere_in_HSE06": {"p": 0.004, "d": 0.002}, "isotropic_a_MHz": {"HSE06": -4.38, "DD-PBE0": -6.21, "r²SCAN": -9.54, "PBEsol": -9.4, "PBEsol on the mesh": -7.71}, "axial_b_MHz": {"HSE06": 3.44, "DD-PBE0": 3.71, "r²SCAN": 3.75, "PBEsol": 3.43, "PBEsol on the mesh": 3.73}, "principal_values_in_HSE06_MHz": [-7.93, -7.71, 2.49], "axis_of_b_in_HSE06": "0.81 0.49 0.32", "quadrupole_coupling_eQVzz/h_MHz": {"HSE06": -5.73, "DD-PBE0": -5.66, "r²SCAN": -5.31, "PBEsol": -4.38, "PBEsol on the mesh": -4.73}, "η_in_HSE06": 0.5}], "agreement_between_methods": {"about": "Each is against HSE06. The overlap is 1 − Σ|s − s′|/Σ(|s| + |s′|) over all atoms, and is 1 where their spins are the same. The counts and the mean are over the shells above that have a principal value of 5 MHz or more in HSE06, and the mean is of the changes' sizes, in the principal value whose axis lies nearest to that of HSE06's largest.", "DD-PBE0": {"overlap_of_the_atoms'_spins": 0.96, "shells_with_the_same_sign_of_a": "7 of 7", "same_strongest_shell": true, "mean_change_in_the_largest_principal_value_percent": 10}, "r²SCAN": {"overlap_of_the_atoms'_spins": 0.91, "shells_with_the_same_sign_of_a": "7 of 7", "same_strongest_shell": true, "mean_change_in_the_largest_principal_value_percent": 24}, "PBEsol": {"overlap_of_the_atoms'_spins": 0.7, "shells_with_the_same_sign_of_a": "6 of 7", "same_strongest_shell": false, "mean_change_in_the_largest_principal_value_percent": 43}}, "host_crystal": {"space_group": "P6_3mc", "primitive_cell_Å": ["3.1839 0.0000 0.0000", "-1.5920 2.7574 0.0000", "0.0000 0.0000 5.1846"], "supercell_matrix": [[3, -1, 1], [-2, -3, 2], [1, -2, -2]], "nearest_image_Å": 12.6}, "run_times": ["a rough start in PBEsol or PBEsol+U, an HSE06 relaxation, and the couplings in HSE06 and then in the three other methods, and in PBEsol on a mesh, in VASP (157 atoms): 5,062 s on 32 vCPUs (Intel Xeon)."]}